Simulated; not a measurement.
{"formula": "In2Si2O7", "space_group": "C2/m", "property": "point defect", "of": {"defect": "Mg on In's site"}, "method": {"name": "HSE06 supercell at one k-point, with the atoms held where r²SCAN left them after a search in PBEsol, and corrected for its size", "program": "VASP 6.6.1, with our DFT code for the band gap and the permittivities, and pydefect 0.10.1 for the correction", "known_error": "Only two deep acceptors' levels were checked, which were 0.06 and 0.13 eV deeper than measured; it binds localised holes less deeply than our study in r²SCAN, by up to 2 eV in the widest gaps."}, "notes": ["Charges from +3 to −1 were calculated, in a supercell of 88 atoms whose images lie 10.3 Å apart. There, at one mean-value k-point, away from Γ, VASP relaxed 15 defect structures with PBEsol, and then, with r²SCAN, the best at each charge that the defect held. A relaxation stops, often at its first step in the second functional, once it is predicted to gain under 4 meV more in the first or 8 meV in the second, and that gain is counted. One that runs out of steps may have up to 50 meV left. The size correction (after Kumagai and Oba) uses a static permittivity of 7.6 to 10.3 by axis.", "Only the nearest neighbours are listed, so longer bonds may be left out.", "The remaining notes are on the crystal's structure and ground state.", "The gap in r²SCAN is typically 20 to 30% too narrow, by our tests."], "caution": "Some of these results are doubtful; see the notes after them.", "structure": {"cell": {"a": 6.65, "b": 8.634, "c": 4.711, "beta": 102.82}, "sites": [["In", "4g", 0, 0.3078, 0], ["Si", "4i", 0.2201, 0, 0.4101], ["O", "2c", 0, 0, 0.5], ["O", "4i", 0.3897, 0, 0.7171], ["O", "8j", 0.2348, 0.1557, 0.2186]], "relaxed_in": "r²SCAN", "starting_structure": "a measured one from the Crystallography Open Database"}, "values": {"host_band_gap_eV": 4.71, "stable_charges": [0, -1], "further_charges_may_be_stable": true, "transition_levels": [{"charges": "0/-1", "above_valence_band_eV": 0.9, "below_conduction_band_eV": 3.82}]}, "ground_state": {"method": "r²SCAN", "program": "our DFT code", "energy_above_hull_meV_per_atom": 0, "magnetic_order": "none"}, "notes_on_the_results": {"notes": ["VASP then ran HSE06 on two of the defect's structures and on the perfect cell, with the atoms held. Those are the states that were stable in r²SCAN or might become so, and the hybrid hasn't tested any other charge. The valence-band top is the perfect cell's highest level, moved by r²SCAN's step from its k-point to the true top, and the gap of 4.7 eV is HSE06's by our DFT code.", "As the Fermi level rises through the gap, the defect's charge goes from 0 to −1. (0/−1) lies 0.90 eV above the valence-band top and 3.82 eV below the conduction-band bottom. No positive state was found to be stable in the gap (but no starting structure put a second hole into the first one's distortion).", "Counting from the valence-band top, the study from r²SCAN's energies, in the same gap, has (0/−1) at 1.65 eV. That study's energy at a charge of 0 isn't plain r²SCAN's, whose self-interaction tends to spread a carrier. The trapped hole's energy is taken from its orbital, as calculated in the same structure without that carrier.", "At a charge of −1, it has 6 O at 2.08 to 2.24 Å, where In had 6 O at 2.12 to 2.25 Å. At a charge of 0, with one unpaired electron and 71% of the atoms' spin on one O, it has 6 O at 2.03 to 2.25 Å, where In had 6 O at 2.12 to 2.25 Å.", "With self-interaction taken out, the study in r²SCAN traps a hole 1.65 eV from the valence-band top, at a charge of 0. Methods can differ by half an eV or more on such a carrier, even on one structure.", "HSE06 often makes so wide a gap too narrow, by a few tenths of an eV or, in the widest, by over 2 eV, so levels may lie further from one edge or both than is given, and one just inside the true gap may be missed."]}, "run_times": {"this_property": ["Our DFT code, r²SCAN single point (11 atoms, 80 k-points): 7 s on 4 vCPUs (AMD EPYC).", "Our DFT code, HSE06 single point with band energies (11 atoms, 48 k-points, bands at 3 k-points): 27 s on 16 vCPUs (AMD EPYC).", "Our DFT code, r²SCAN single point with band energies (11 atoms, 144 k-points, bands at 4 k-points): 11 s on 4 vCPUs (AMD EPYC).", "Our DFT code, r²SCAN DFPT Γ-point phonons, permittivity and Born charges with their ground state (11 atoms, 80 k-points, further k-points of its own for the field's response): 21 s on 16 vCPUs (AMD EPYC).", "pydefect, finite-size charge corrections, 27 runs: 2 to 4 s each on 4 vCPUs (AMD EPYC), summing to 62 s.", "Its runs, timed or not, include those on the perfect crystal, and the semilocal search for the defect's structures."]}}